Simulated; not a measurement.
{"formula": "Hg2ZnS3", "space_group": "P3m1", "property": "phonon spectrum", "method": {"name": "harmonic phonons by finite displacements in r²SCAN", "program": "Our DFT code for the forces and phonopy 4.13 for the interpolation, with our own scripts for the force constants and sums", "known_error": "In our tests of r²SCAN, 11 of 136 crystals with a measured structure had an imaginary mode, and in 7 crystals whose lowest mode was at 20i to 73i cm⁻¹, VASP's lay within 9 cm⁻¹ of it."}, "notes": ["The force constants are from frozen waves at 4 distinct wavevectors, on a superlattice that is at least 8 Å across. One further wave was calculated apart, and the interpolation doesn't use it.", "The LO–TO splitting is from Born charges and ε∞ found by perturbation theory in our DFT code with r²SCAN.", "The optical frequencies at Γ are without the shift of the longitudinal modes.", "The dispersion's lines are in the reciprocal axes of the conventional cell, and run from Γ up to the wave that doubles the primitive cell. A point with * is interpolated, which is least sure for the lowest branches, and can make a real mode imaginary. At ζ = 0 the longitudinal modes have their shift for that direction. On a superlattice under 10 Å across, a low mode with * can be off by half or more, as one was in our test of HfVGe. Here the interpolation may well make the lowest modes too soft.", "Wavevectors q are in the reciprocal axes of the conventional cell.", "The values leave out spin–orbit coupling."], "caution": "Some of these results are doubtful; see the notes after them.", "values": {"has_imaginary_modes": null, "highest_frequency_cm-1": 328, "optical_frequencies_at_gamma_cm-1": [20, 20, 42, 42, 91, 130, 183, 183, 216, 216, 222, 224, 224, 295, 321], "highest_longitudinal_frequency_at_gamma_cm-1": 327, "frequencies_at_zone_boundary_cm-1": {"M": [14, 23, 23, 39, 63, 78, 92, 134, 160, 224, 233, 258, 259, 261, 272, 288, 299, 307], "L": [16, 20, 22, 35, 62, 78, 95, 133, 161, 216, 244, 246, 255, 264, 278, 286, 299, 307], "A": [17, 17, 19, 19, 43, 43, 57, 70, 134, 188, 188, 208, 208, 228, 228, 278, 295, 328]}, "dispersion_cm-1": {"(ζ, 0, 0)": {"ζ = 0": [0, 0, 0, 20, 20, 42, 44, 91, 130, 183, 212, 216, 221, 222, 224, 258, 295, 321], "ζ = 1/8*": [2, 13, 20, 34, 39, 50, 67, 90, 130, 189, 220, 222, 228, 228, 233, 261, 292, 318], "ζ = 1/4*": [7, 21, 24, 42, 58, 65, 81, 117, 133, 205, 225, 236, 241, 246, 255, 272, 289, 312], "ζ = 3/8*": [12, 22, 26, 40, 63, 75, 89, 132, 150, 219, 231, 251, 254, 257, 270, 282, 295, 308], "ζ = 1/2": [14, 23, 23, 39, 63, 78, 92, 134, 160, 224, 233, 258, 259, 261, 272, 288, 299, 307]}, "(ζ, ζ, 0)": {"ζ = 0": [0, 0, 0, 20, 20, 42, 44, 91, 130, 183, 212, 216, 221, 222, 224, 258, 295, 321], "ζ = 1/6*": [20, 27, 32, 43, 54, 79, 81, 122, 134, 213, 233, 239, 243, 252, 260, 274, 289, 311], "ζ = 1/4*": [6, 27, 40, 48, 57, 86, 105, 133, 144, 233, 247, 250, 259, 263, 275, 279, 292, 306], "ζ = 1/3": [20, 29, 33, 39, 60, 91, 100, 135, 152, 242, 252, 252, 273, 274, 277, 287, 294, 303], "ζ = 1/2": [14, 23, 23, 39, 63, 78, 92, 134, 160, 224, 233, 258, 259, 261, 272, 288, 299, 307]}, "(0, 0, ζ)": {"ζ = 0": [0, 0, 0, 20, 20, 42, 42, 91, 134, 183, 183, 216, 216, 224, 224, 277, 295, 327], "ζ = 1/8*": [6, 6, 17, 20, 20, 42, 42, 89, 134, 183, 183, 215, 215, 225, 225, 277, 295, 327], "ζ = 1/4*": [12, 12, 20, 20, 34, 42, 42, 84, 134, 185, 185, 212, 212, 226, 226, 277, 295, 328], "ζ = 3/8*": [15, 15, 19, 19, 43, 43, 48, 77, 134, 187, 187, 209, 209, 228, 228, 278, 295, 328], "ζ = 1/2": [17, 17, 19, 19, 43, 43, 57, 70, 134, 188, 188, 208, 208, 228, 228, 278, 295, 328]}}, "density_of_states": {"bin_width_cm-1": 20, "percent_of_modes": [6, 12, 8, 5, 7, 2, 6, 3, 0, 1, 3, 9, 13, 9, 8, 5, 0], "percent_imaginary": 1.1}, "mean_frequency_cm-1": null, "zero_point_energy_meV_per_atom": null, "vibrational_entropy_J_per_K_mol_atoms": null, "isochoric_heat_capacity_J_per_K_mol_atoms": null}, "structure": {"cell": {"a": 4.041, "c": 10.07}, "sites": [["Hg", "1a", 0, 0, 0], ["Hg", "1b", "1/3", "2/3", 0.3522], ["Zn", "1c", "2/3", "1/3", 0.67], ["S", "1a", 0, 0, 0.2503], ["S", "1b", "1/3", "2/3", 0.6041], ["S", "1c", "2/3", "1/3", 0.9]], "relaxed_in": "r²SCAN", "starting_structure": "a calculated one from the Alexandria database"}, "ground_state": {"method": "r²SCAN", "program": "our DFT code", "energy_above_hull_meV_per_atom": 55, "magnetic_order": "none"}, "notes_on_the_results": {"notes": ["It isn't settled whether any mode is imaginary. Although no mode is imaginary at the wavevectors that were calculated, the interpolation makes 1.1% of the modes between them imaginary, down to 16i cm⁻¹. Calculated directly at K, where it gave 16i, the lowest mode is 20 cm⁻¹. At its other dips, calculated directly, the lowest mode is 19 cm⁻¹ at q = (1/8, 0, 1/4).", "The zone's boundary is listed only where a wave doubles the cell. The softest mode there has 94% of its kinetic energy on Hg, and moves the atoms mostly perpendicular to c. Hg moves furthest.", "The sums over the modes don't count as values, since they need every mode to be real, which is in doubt. With every imaginary mode, which is 1.1% of all, taken as a real one of the same size, the sums over the zone give a mean frequency of 163 cm⁻¹, a zero-point energy of 30.3 meV per atom, and at 298 K an entropy of 41.1 and a heat capacity of 23.3 J/(K·mol of atoms). The lowest gap in the spectrum runs from 161 to 183 cm⁻¹.", "The remaining notes are on the crystal's structure and ground state.", "In r²SCAN, a gap as narrow as this crystal's is often half the real one, or less."]}, "run_times": {"this_property": ["Our DFT code, r²SCAN single point, 2 runs (6 atoms): 15 s (432 k-points) and 18 s (400 k-points) on 4 vCPUs (AMD EPYC).", "Our DFT code, r²SCAN single point, 61 runs: from 9 s (6 atoms, 400 k-points) to 2.0 min (48 atoms, 54 k-points) on 16 vCPUs (AMD EPYC), summing to 31 min.", "Our DFT code, r²SCAN DFPT permittivity and Born charges with their ground state (6 atoms, 243 k-points, further k-points of its own for the field's response): 25 s on 16 vCPUs (AMD EPYC).", "phonopy, phonon spectrum and thermal properties from given force constants (6 atoms): 2 s on 4 vCPUs (Intel Xeon).", "phonopy, phonon density of states from given force constants (6 atoms): 1 s on 4 vCPUs (Intel Xeon).", "phonopy, phonon dispersion from given force constants (6 atoms): 1 s on 4 vCPUs (Intel Xeon).", "Together these used 8.4 vCPU-hours."]}}